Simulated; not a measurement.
{"formula": "Y2Rh3In", "space_group": "P-3m1", "property": "electric field gradients and quadrupole couplings", "method": {"name": "r²SCAN", "program": "dft", "known_error": "In our tests on 74 crystals, 83 quadrupole couplings of various elements lay typically 10% from the measured ones, and within 25% four times in five, though small ones can be far off."}, "notes": ["The gradients are for atoms at rest. Vzz is the tensor's principal value of largest size. A coupling is the size of eQVzz/h, for the isotope's tabulated quadrupole moment Q (Stone, IAEA, INDC(NDS)-0833, 2021). A site's number counts its element's sites in the structure's order.", "Spin–orbit coupling is left out, which can move the gradients at and beside In. In our tests it moved some heavy elements' by next to nothing, and Bi's in Bi₂Se₃ by over half."], "caution": "Some of these results are doubtful; see the notes after them.", "structure": {"cell": {"a": 4.728, "c": 11.545}, "sites": [["Y", "1a", 0, 0, 0], ["Y", "1b", 0, 0, 0.5], ["Y", "2d", "1/3", "2/3", 0.1788], ["Rh", "2c", 0, 0, 0.2527], ["Rh", "2d", "1/3", "2/3", 0.4208], ["Rh", "2d", "1/3", "2/3", 0.9141], ["In", "2d", "1/3", "2/3", 0.6646]], "relaxed_in": "r²SCAN", "starting_structure": "a calculated one from the Alexandria database"}, "values": {"sites": {"Y1": {"Vzz_1e21_V_per_m2": 0.81, "asymmetry": 0.0}, "Y2": {"Vzz_1e21_V_per_m2": 1.6, "asymmetry": 0.0}, "Y3": {"Vzz_1e21_V_per_m2": 0.55, "asymmetry": 0.0}, "Rh1": {"Vzz_1e21_V_per_m2": 4.48, "asymmetry": 0.0}, "Rh2": {"Vzz_1e21_V_per_m2": 1.76, "asymmetry": 0.0}, "Rh3": {"Vzz_1e21_V_per_m2": -3.86, "asymmetry": 0.0}, "In": {"Vzz_1e21_V_per_m2": -0.5, "asymmetry": 0.0, "Vzz_axis": "along c (towards a neighbouring Rh)", "isotope": "115In", "quadrupole_coupling_size_MHz": 9.3, "highest_NQR_line_MHz": 1.55}}}, "ground_state": {"method": "r²SCAN", "program": "dft", "energy_above_hull_meV_per_atom": 14, "magnetic_order": "none"}, "notes_on_the_results": {"notes": ["At In, a coarser mesh of k-points changes the gradient by 14%.", "By Löwdin's projections, In's p orbital along the axis of Vzz holds 0.75 electrons, and the two across it 0.75 each on average. These counts move charge from anions to cations, so they compare only between sites with like neighbours, and to about 0.03 electron. In our tests an imbalance of under 0.2 electron followed the gradient poorly.", "At Y1, Y2, Y3, Rh1, Rh2 and Rh3, a coarser mesh of k-points may change the gradient by up to a quarter, or by 0.04 × 10²¹ V/m² where it is small."]}, "run_times": {"this_property": ["r²SCAN single point with electric field gradients (12 atoms, 1,125 k-points): 15 s on 16 vCPUs (AMD EPYC).", "r²SCAN single point with electric field gradients (12 atoms, 540 k-points): 28 s on 4 vCPUs (AMD EPYC).", "r²SCAN single point (12 atoms, 540 k-points): 36 s on 4 vCPUs (AMD EPYC).", "Together these used 8.3 vCPU-minutes."]}}